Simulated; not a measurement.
{"formula": "Cu2AlSe2S", "space_group": "Cc", "property": "orbital make-up of the electronic states", "method": {"name": "r²SCAN, with Löwdin's projections of the states", "program": "our DFT code", "known_error": "In our tests on 61 crystals, our DFT code and VASP agreed within 0.05 eV on a centre and 1 point on a share nine times in ten, but another choice of orbitals often changes a share by 10 to 60% of itself, and typically moves a centre by 0.1 eV, or by 0.3 for an early metal's d and 0.7 for a metal's p."}, "notes": ["Our DFT code projects the states on free atoms' orbitals, made orthogonal by Löwdin's method, and our own script averages over energy, so counts and shares are approximate.", "A shell's centre is the mean energy of the middle 80% of its filled states, over all its element's atoms, and its marks are the means around their 10% and 90% points. Its count includes its share of the bonds, so a formally empty shell has one too.", "Energies are from the Fermi level, and states are counted down to −12 eV, or −17 for Al 3p, Se 4p and S 3p. A shell may have gaps between its marks, so its centre is a mean and needn't be a level. Weight in a distant band can pull a mark far out, and the centre too.", "Densities of states are of both spins, and are converged to about 5%, except beside narrow peaks and in dips. Those at the Fermi level are averaged over about 0.1 eV, so beside a steep edge they take in its tail.", "The rest of the states lies in shells that aren't named, such as most elements' outer s, or in no orbital, as between the atoms. Most metals' empty p shells aren't projected on, so their neighbours' counts and shares take in part of that weight.", "These states are calculated without spin–orbit coupling, which would split Se 4p."], "values": {"filled_shells": {"Cu 3d": {"electrons_per_atom": 9.6, "centre_eV": -2.11, "lower_mark_eV": -3.8, "upper_mark_eV": -0.8}, "Al 3p": {"electrons_per_atom": 1.7, "centre_eV": null, "lower_mark_eV": null, "upper_mark_eV": -1.6}, "Se 4p": {"electrons_per_atom": 4.7, "centre_eV": -3.36, "lower_mark_eV": -5.6, "upper_mark_eV": -0.7}, "S 3p": {"electrons_per_atom": 4.9, "centre_eV": -3.83, "lower_mark_eV": -5.7, "upper_mark_eV": -0.7}}, "states_at_the_fermi_level_per_eV_per_atom": 0.53, "mean_states_per_eV_per_atom_in_ranges_from_the_fermi_level": {"−1.5 to 0 eV": 0.94, "−0.3 to 0 eV": 0.63, "0 to 0.3 eV": 0.47, "0 to 1.5 eV": 0.11}, "shares_at_the_fermi_level_percent": {"Cu 3d": 42, "Se 4p": 34, "S 3p": 18, "Al 3p": 1, "the rest": 4}, "states_at_the_fermi_level_per_eV_per_atom_of_its_element": {"Cu 3d": 0.67, "Al 3p": 0.047, "Se 4p": 0.54, "S 3p": 0.59}}, "structure": {"cell": {"a": 6.673, "b": 11.565, "c": 6.614, "beta": 108.83}, "sites": [["Cu", "4a", 0, 0.091, 0], ["Cu", "4a", 0.0324, 0.2493, 0.4837], ["Al", "4a", 0.0195, 0.4101, 0.0085], ["Se", "4a", 0.389, 0.0853, 0.1226], ["Se", "4a", 0.3967, 0.4146, 0.1218], ["S", "4a", 0.3915, 0.2482, 0.6235]], "relaxed_in": "r²SCAN", "starting_structure": "a calculated one from the Open Quantum Materials Database"}, "ground_state": {"method": "r²SCAN", "program": "our DFT code", "energy_above_hull_meV_per_atom": 18, "magnetic_order": "none"}, "notes_on_the_results": {"notes": ["Part of Al 3p lies far down, among the s bands, which pull its lower mark down to −13.6 eV, and can pull its centre too, which comes out at −6.65 eV, so neither is given as a value.", "Within 1.5 eV of the Fermi level the density of states, per eV and atom and averaged over about 0.1 eV, is highest (1.30) at −1.40 eV. It stays above half of that from −2.33 to −0.18 eV, which reaches beyond those 1.5 eV. Within 1.5 eV of the Fermi level it is lowest (0.000) at the upper end of that range."]}, "run_times": {"this_property": ["Our DFT code, r²SCAN single point with density of states (12 atoms, 294 k-points, 1,584-point k-mesh for the density of states): 1.7 min on 16 vCPUs (AMD EPYC)."]}}